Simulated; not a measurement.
{"formula": "Ba3Pd2Sb4", "space_group": "C2/m", "property": "Bader charges", "method": {"name": "r²SCAN+rVV10, with Bader's analysis of the density", "program": "our DFT code", "known_error": "In our tests on over 100 crystals, our DFT code's and VASP's mean charges of an element differed by 0.01 e in the median, and by about 0.3 e at most, in perchlorates, where our DFT code's match a calculation with all the electrons."}, "notes": ["Sites are numbered by element in the order of the structure's list, and are given only where an element's atoms differ by 0.05 e or more.", "A Bader charge is not an oxidation state: in a salt it's usually smaller, and in an alloy it also counts how the atoms share the space.", "Our own script averages the atoms' charges, and gives any maximum of the density on a bond between two like atoms of a non-metal or metalloid to those atoms.", "Electrons between the atoms, as in an electride, count as an atom's unless the density has a maximum there.", "The values leave out spin–orbit coupling."], "values": {"mean_charges_e": {"Ba": 1.31, "Pd": -0.73, "Sb": -0.62}, "charges_of_unlike_sites_e": {"Sb1": -0.65, "Sb2": -0.59}, "mean_basin_volumes_Å3": {"Ba": 28.3, "Pd": 27.2, "Sb": 35.4}}, "structure": {"cell": {"a": 12.624, "b": 4.815, "c": 9.329, "beta": 97.74}, "sites": [["Ba", "2a", 0, 0, 0], ["Ba", "4i", 0.3413, 0, 0.3382], ["Pd", "4i", 0.3938, 0, 0.7126], ["Sb", "4i", 0.0645, 0, 0.3805], ["Sb", "4i", 0.2843, 0, 0.9288]], "relaxed_in": "r²SCAN+rVV10", "starting_structure": "a calculated one from the Alexandria database"}, "ground_state": {"method": "r²SCAN+rVV10", "program": "our DFT code", "energy_above_hull_meV_per_atom": 14, "magnetic_order": "none"}, "run_times": {"this_property": ["Our DFT code, r²SCAN+rVV10 single point with Bader charges (9 atoms, 320 k-points): 18 s on 16 vCPUs (AMD EPYC)."]}}